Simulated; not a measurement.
{"formula": "KAg2IrBr8", "space_group": "P-1", "property": "one free layer's structure and bands, and the energy to peel it off the crystal", "method": {"name": "r²SCAN+rVV10", "program": "dft", "known_error": "In our tests its exfoliation energies lay within the wide scatter of measurements for three crystals and 35% under the one measurement for a fourth, and of gapless layers only graphene has been compared, whose work function it put 0.3 eV too low."}, "notes": ["The layer's values leave out spin–orbit coupling.", "The shortest contact between the crystal's layers is Br–Br.", "The layer was relaxed with about 14 Å of vacuum between its images, keeping its symmetry, and wasn't tested for distortions or unstable vibrations. Its cell is converged to about 0.3% by its stress, with any steps made between relaxations in fixed cells.", "The space group and the ground state are the bulk crystal's, as are the sizes of the errors in the later notes, though their warnings about the method hold for the layer too."], "caution": "The crystal's structure or ground state is in some doubt; see the notes after the results.", "values": {"exfoliation_energy_meV_per_Å2": 16.2, "exfoliation_energy_meV_per_atom": 78, "layer_band_gap_eV": 0.0, "layer_work_function_eV": 6.55, "layer_magnetic_order": "none", "layer_thickness_between_outermost_nuclei_Å": 3.42, "layer_strain_when_freed_percent": {"least": -1.5, "greatest": -0.2}, "layer_spacing_in_the_crystal_Å": 5.78, "shortest_contact_between_layers_Å": 3.41}, "structure": {"free_layer": {"layer_group_in_its_standard_setting": "p-1", "cell": {"a": 6.605, "b": 8.592, "gamma": 91.03}, "columns": ["element", "x", "y", "height_Å"], "atoms": [["K", 0.0, 0.0, 0.0], ["Ag", 0.5294, 0.245, -0.083], ["Ag", 0.4706, 0.755, 0.083], ["Ir", 0.0, 0.5, 0.0], ["Br", 0.4064, 0.0316, -1.71], ["Br", 0.8615, 0.3021, -1.598], ["Br", 0.3001, 0.5409, -1.446], ["Br", 0.8152, 0.6966, -1.305], ["Br", 0.1848, 0.3034, 1.305], ["Br", 0.6999, 0.4591, 1.446], ["Br", 0.1386, 0.6979, 1.598], ["Br", 0.5936, 0.9685, 1.71]], "relaxed_in": "r²SCAN+rVV10"}, "bulk_crystal": {"cell": {"a": 6.176, "b": 6.657, "c": 8.67, "alpha": 90.28, "beta": 96.38, "gamma": 109.62}, "sites": [["K", "1a", 0, 0, 0], ["Ag", "2i", 0.0092, 0.4799, 0.7533], ["Ir", "1b", 0, 0, 0.5], ["Br", "2i", 0.2327, 0.2524, 0.3229], ["Br", "2i", 0.2425, 0.7718, 0.4843], ["Br", "2i", 0.2648, 0.2248, 0.7213], ["Br", "2i", 0.2949, 0.6901, -0.0152]], "relaxed_in": "r²SCAN+rVV10", "starting_structure": "a calculated one from the Alexandria database"}}, "ground_state": {"method": "r²SCAN+rVV10", "program": "dft", "energy_above_hull_meV_per_atom": 38, "magnetic_order": "none"}, "notes_on_the_results": {"notes": ["The layer's bands touch or nearly do, so in this method any gap is under 0.05 eV.", "The remaining notes are on the crystal's structure and ground state.", "In our runs, under 1% of the halogen-rich crystals that began from a measured structure were metals without moments. So the real crystal may distort, split its valences or take moments, and have a gap, though HSE06 seldom opened one in such a metal's own structure."]}, "run_times": {"this_property": ["r²SCAN+rVV10 single point, 14 runs (12 atoms): from 14 s (63 k-points, spin-polarised, cell with vacuum) to 1.7 min (756 k-points) on 16 vCPUs, summing to 11 min.", "r²SCAN+rVV10 relaxation in a fixed cell, 5 runs (12 atoms, 63 k-points, cell with vacuum): from 19 s (4 steps) to 46 s (5 steps) on 16 vCPUs (Intel Xeon), summing to 2.9 min.", "r²SCAN+rVV10 single point with band energies (12 atoms, 63 k-points, bands at 128 k-points, cell with vacuum): 41 s on 16 vCPUs (Intel Xeon).", "Together these used 3.8 vCPU-hours."]}}